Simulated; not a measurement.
{"what": "The passage of one Ca atom through monolayer 1T-PtSe₂ with one Se vacancy in the upper face.", "series": ["Metals through monolayer 1T-PtSe₂ with one Se vacancy in the upper face (the metal changes)", "Ca through openings in monolayer 1T-PtSe₂ (the opening changes)", "Ca through sheets with one chalcogen vacancy in the upper face (the sheet changes)"], "method": "Plane-wave PAW DFT in our DFT code, with a smooth cutoff about 570 eV, Gaussian smearing of 0.01 eV, a dipole correction and a search for lower electronic states at each minimum and top. Structures, and every value that names no other method, are from r²SCAN+rVV10 on Γ alone, at its own lattice constant. The values of HSE06+rVV10, rev-vdW-DF2, RPBE are single points at those structures, and not their own minima or saddles. HSE06's rVV10 has our DFT code's own fitted damping. RPBE has no dispersion. Each value under energies includes the change that r²SCAN+rVV10 gave on a Γ-centred 3×3 k-mesh. The periodic cell is neutral, with one guest, and the sheet free-standing, with no substrate, metal film or field. Energies are static, with no zero-point or thermal terms, and with collinear spin and no spin–orbit coupling.", "search": "The learned potential PET-MAD-S 1.6 proposed the structures: it dropped the atom on up to ten spots of each face (or of one, where they're alike) and put it at 16 random places in the sheet, all within 2.7 Å of the defect's middle, and relaxed 14 ways through, of which 3 had their minima relaxed in DFT. The minima and tops given here were then relaxed in r²SCAN+rVV10, with every atom free and the cell fixed, the tops by a climbing elastic band. The atom was also dropped into the widest channel in r²SCAN+rVV10 itself. The path is the lowest over all those hops, which may be joined through copies by symmetry. Hops that looked far lower than the highest weren't climbed. No path was tried on which the atom stays behind in place of one of the sheet's, so a lower route may exist.", "lab_check": "The barriers are unchecked, as we found no measured one for a metal's passage through a known opening. Against related measurements, mostly on supported sheets or bulk crystals, r²SCAN+rVV10 missed two of our marks. Taking a top under the free atom's energy plus 0.3 eV as passable, it gave 4 of 5 reported outcomes (3 of them inferred with DFT's help), but not the only one that was blocked, Au at bilayer silica. For K on graphene it gave a binding 46% (0.46 eV) stronger, and a height just over 7% lower, than those on graphite, against marks of 25% and 7%. It met our marks on 6 bond lengths in graphene's holes (1.2% off on average; 4 are EXAFS fits of N-doped carbon powders) and on adatoms' sites and magnetism (5 of 6 right, but not Co's site).", "known_errors": "The search can miss a lower path or minimum. A second one, with other random starts and twice the effort, moved 5 of 58 random cases' barriers by over 0.1 eV: one down by 0.4 eV (53%), and four up by 8 to 14%. Another learned potential led DFT to a barrier over 0.1 eV lower in 2 of 27 (by 4 to 5%), and to such a deeper minimum in 1 of 28 (by 7% of its binding). Cells about twice as large moved 10 barriers by 0.05 eV on average (1.5% of their mean, but 45% of the smallest), and their binding energies by up to 7%, though the cases that depend most on the k-mesh weren't among them. In 4 cases VASP, on the same structures, differed by up to 0.02 eV in the barrier (at most 8%) and up to 0.13 eV in the binding energy (29% of that one).", "definitions": "A minimum counts if the guest has pulled none of the sheet's atoms from its place and lies within 3.5 Å of the defect's axis, or else only where no other was found. A landing is the lowest such one that an atom dropped from that side relaxed into, which can lie within the sheet, or at which the proposed paths stopped at over 1.8 Å from the middle on that side, if the way from there has the same top. A barrier is the path's top over that landing, so it leaves out the energy to get away again afterwards. The binding energy is the free atom's and the empty sheet's, less that of the deepest minimum that counts, which needn't lie on the path. A height is over the sheet's middle plane, as that lies about the atom. The solid metal is fcc Ca.", "empty_sheet": {"cell": "Pt16Se31", "unstrained_lattice_constant_A": 3.684, "faces_are_alike": false, "widest_straight_channel_radius_to_the_nuclei_A": 2.09, "cell_moment_muB": {"r²SCAN+rVV10": 0.0, "HSE06+rVV10": 0.0, "rev-vdW-DF2": 0.0, "RPBE": 0.0}, "highest_filled_and_lowest_empty_level_from_the_upper_vacuum_eV": {"r²SCAN+rVV10": [-5.75, -4.65], "HSE06+rVV10": [-5.93, -4.52]}, "about": "This is the lowest form that was found from starts near the plain cut. One whose atoms have hopped to other sites could be lower.", "largest_move_as_the_opening_relaxed_A": 0.09}, "free_atom_moment_muB": {"r²SCAN+rVV10": 0.0, "HSE06+rVV10": 0.0, "rev-vdW-DF2": 0.0, "RPBE": 0.0}, "energies": {"barrier_from_above_eV": {"r²SCAN+rVV10": 2.23, "HSE06+rVV10": 2.48, "rev-vdW-DF2": 1.88, "RPBE": 1.73}, "barrier_from_below_eV": {"r²SCAN+rVV10": 1.84, "HSE06+rVV10": 2.18, "rev-vdW-DF2": 1.51, "RPBE": 1.47}, "binding_energy_eV": {"r²SCAN+rVV10": 4.47, "HSE06+rVV10": 4.29, "rev-vdW-DF2": 3.83, "RPBE": 3.19}, "top_over_the_free_atom_eV": {"r²SCAN+rVV10": -2.24, "HSE06+rVV10": -1.81, "rev-vdW-DF2": -1.95, "RPBE": -1.46}, "deepest_minimum_over_the_solid_metal_eV": {"r²SCAN+rVV10": -2.24}, "top_over_the_solid_metal_eV": {"r²SCAN+rVV10": -0.01}, "deepest_minimum_over_an_adatom_on_the_perfect_sheet_eV": {"r²SCAN+rVV10": -1.57, "HSE06+rVV10": -1.6, "rev-vdW-DF2": -1.4, "RPBE": -1.3}, "top_over_an_adatom_on_the_perfect_sheet_eV": {"r²SCAN+rVV10": 0.66, "HSE06+rVV10": 0.88, "rev-vdW-DF2": 0.48, "RPBE": 0.44}}, "agreement": {"barrier_from_above": "The 4 functionals span 0.75 eV (34% of r²SCAN+rVV10's value), and agree on the sign.", "binding_energy": "The 4 functionals span 1.28 eV (29% of r²SCAN+rVV10's value), and agree on the sign.", "top_over_the_free_atom": "The 4 functionals span 0.78 eV (35% of r²SCAN+rVV10's value), and agree on the sign."}, "rates": {"about": "log₁₀ of the passages a second of an atom at the upper landing, by Arrhenius's law with an assumed, and not calculated, attempt frequency of 10¹³ per second. It leaves out getting away on the far side, and the atom's leaving by easier ways.", "at_100_C": {"r²SCAN+rVV10": -17.1, "HSE06+rVV10": -20.5, "rev-vdW-DF2": -12.4, "RPBE": -10.4, "spread_in_decades": 10.1}, "at_400_C": {"r²SCAN+rVV10": -3.7, "HSE06+rVV10": -5.6, "rev-vdW-DF2": -1.1, "RPBE": 0.0, "spread_in_decades": 5.6}}, "landing_from_above": {"height_A": 1.81, "nearest_neighbours_A": {"Pt": [2.82, 2.82, 2.82]}, "guest_hirshfeld_moment_muB": 0.17, "guest_bader_charge_e": 1.47, "largest_move_of_a_sheet_atom_A": 0.21, "cell_moment_muB": {"r²SCAN+rVV10": 2.0, "HSE06+rVV10": 2.0, "rev-vdW-DF2": 2.0, "RPBE": 2.0}, "highest_filled_and_lowest_empty_level_from_the_upper_vacuum_eV": {"r²SCAN+rVV10": [-5.01, -4.46], "HSE06+rVV10": [-5.3, -4.35]}}, "landing_from_below": {"height_A": -2.71, "nearest_neighbours_A": {"Se": [2.72, 2.8, 2.8], "Pt": [2.83]}, "guest_hirshfeld_moment_muB": 0.0, "guest_bader_charge_e": 1.47, "sheet_bonds_opened": ["Pt–Se from 2.52 to 3.53 Å"], "largest_move_of_a_sheet_atom_A": 0.86, "cell_moment_muB": {"r²SCAN+rVV10": 0.0, "HSE06+rVV10": 0.0, "rev-vdW-DF2": 0.0, "RPBE": 0.0}, "highest_filled_and_lowest_empty_level_from_the_upper_vacuum_eV": {"r²SCAN+rVV10": [-5.34, -4.62], "HSE06+rVV10": [-5.65, -4.44]}}, "top_of_the_path": {"height_A": 0.23, "nearest_neighbours_A": {"Pt": [2.66, 3.05, 3.06], "Se": [2.82, 2.83, 3.12]}, "guest_hirshfeld_moment_muB": 0.04, "guest_bader_charge_e": 1.46, "sheet_bonds_opened": ["Pt–Se from 2.47 to 4.82 Å", "Pt–Se from 2.47 to 4.80 Å", "Pt–Se from 2.52 to 3.22 Å"], "largest_move_of_a_sheet_atom_A": 2.38, "cell_moment_muB": {"r²SCAN+rVV10": 2.0, "HSE06+rVV10": 2.0, "rev-vdW-DF2": 2.0, "RPBE": 2.0}, "highest_filled_and_lowest_empty_level_from_the_upper_vacuum_eV": {"r²SCAN+rVV10": [-5.51, -5.35], "HSE06+rVV10": [-5.72, -5.32]}, "energy_of_bending_the_sheet_alone_eV": 4.93}, "path": {"about": "From above to below, in r²SCAN+rVV10, without the finer mesh. Energies count from the landing from above, and the images' include the smearing's entropy.", "steps": [{"minimum_eV": 0.0, "height_A": 1.81, "nearest_neighbours_A": {"Pt": [2.82, 2.82, 2.82]}}, {"hop": "climbed", "top_eV": 1.81, "images_height_A": [1.81, 1.65, 1.38, 1.03, 0.81, 0.47], "images_eV": [0.0, 0.27, 1.42, 1.81, 1.67, 1.54], "images_cell_moment_muB": [2.0, 2.0, 0.0, 0.0, 0.0, 0.0]}, {"minimum_eV": 1.54, "height_A": 0.47, "nearest_neighbours_A": {"Pt": [2.66, 2.87, 2.87], "Se": [2.85, 2.85]}}, {"hop": "climbed", "top_eV": 2.21, "images_height_A": [0.47, 0.2, 0.23, 0.07, -0.25], "images_eV": [1.54, 1.67, 2.21, 1.75, 1.67], "images_cell_moment_muB": [0.0, 0.0, 2.0, 0.0, 0.0]}, {"minimum_eV": 1.67, "height_A": -0.25, "nearest_neighbours_A": {"Se": [2.8, 2.8, 2.89], "Pt": [2.81]}}, {"hop": "climbed", "top_eV": 1.74, "images_height_A": [-0.25, -0.76, -1.88, -1.79, -2.1, -2.39, -2.71], "images_eV": [1.67, 1.74, 1.63, 1.31, 1.24, 0.89, 0.46], "images_cell_moment_muB": [0.0, 0.0, 0.0, 0.0, 0.0, 0.0, 0.0]}, {"minimum_eV": 0.46, "height_A": -2.71, "nearest_neighbours_A": {"Se": [2.72, 2.8, 2.8], "Pt": [2.83]}}], "crosses_this_far_from_the_axis_A": 1.6, "higher_paths_tops_eV": [2.38]}, "structures": {"about": "Cartesian positions in Å, from r²SCAN+rVV10, of the guest and of 24 of the sheet's atoms about its way.", "cell": [[14.737, 0.0, 0.0], [-7.368, 12.763, 0.0], [0.0, 0.0, 17.0]], "empty": ["Pt -1.81 1.04 -0.08", "Se -1.84 -1.06 -1.37", "Se -1.80 3.12 1.31", "Se -3.71 2.14 -1.32", "Pt 0.00 -2.09 -0.08", "Se 1.81 -3.12 1.31", "Se 0.00 -4.29 -1.31", "Pt 1.81 1.04 -0.08", "Se 3.61 0.00 1.31", "Se 1.84 -1.06 -1.37", "Pt 0.00 4.24 -0.02", "Se 1.80 3.13 1.31", "Se 0.00 2.12 -1.37", "Se -1.85 5.31 -1.32", "Pt 3.67 -2.12 -0.02", "Se 3.67 -4.26 -1.32", "Pt 5.50 1.06 0.03", "Se 5.52 -1.05 -1.32", "Pt 3.67 4.24 0.03", "Se 3.71 2.14 -1.32", "Se 1.85 5.31 -1.32", "Se -3.61 0.00 1.31", "Pt -3.67 -2.12 -0.02", "Se -1.81 -3.12 1.31"], "landing_from_above": ["Ca 0.01 0.00 1.78", "Pt -1.85 1.07 -0.05", "Se -1.82 -1.05 -1.33", "Se -1.82 3.15 1.32", "Se -3.87 2.23 -1.43", "Pt 0.00 -2.14 -0.05", "Se 1.82 -3.15 1.32", "Se 0.00 -4.47 -1.42", "Pt 1.86 1.07 -0.05", "Se 3.64 0.00 1.32", "Se 1.82 -1.05 -1.33", "Pt 0.00 4.25 0.00", "Se 1.82 3.15 1.32", "Se 0.00 2.10 -1.33", "Se -1.85 5.31 -1.31", "Pt 3.68 -2.12 0.00", "Se 3.67 -4.25 -1.31", "Pt 5.53 1.07 0.02", "Se 5.52 -1.05 -1.31", "Pt 3.69 4.25 0.02", "Se 3.87 2.23 -1.42", "Se 1.85 5.31 -1.31", "Se -3.64 0.00 1.32", "Pt -3.68 -2.12 0.00", "Se -1.82 -3.15 1.32"], "landing_from_below": ["Ca 2.12 1.22 -2.77", "Pt -1.90 1.01 0.00", "Se -1.88 -1.08 -1.27", "Se -1.81 3.13 1.35", "Se -3.79 2.17 -1.31", "Pt -0.07 -2.15 0.00", "Se 1.81 -3.14 1.35", "Se -0.02 -4.37 -1.31", "Pt 1.71 0.99 0.02", "Se 3.63 0.08 1.21", "Se 1.76 -1.13 -1.30", "Pt 0.00 4.24 -0.01", "Se 1.88 3.11 1.21", "Se -0.10 2.09 -1.30", "Se -1.86 5.31 -1.29", "Pt 3.67 -2.12 -0.01", "Se 3.67 -4.26 -1.29", "Pt 5.56 1.09 -0.11", "Se 5.52 -1.08 -1.37", "Pt 3.72 4.27 -0.11", "Se 4.33 2.50 -1.81", "Se 1.83 5.32 -1.37", "Se -3.64 -0.03 1.39", "Pt -3.72 -2.15 0.05", "Se -1.85 -3.14 1.39"], "top_of_the_path": ["Ca 1.07 0.61 0.17", "Pt -1.93 1.04 -0.25", "Se -1.88 -1.09 -1.52", "Se -1.86 3.08 1.22", "Se -3.85 2.22 -1.51", "Pt -0.06 -2.20 -0.26", "Se 1.74 -3.15 1.22", "Se -0.01 -4.44 -1.51", "Pt 2.67 1.54 2.08", "Se 4.07 -0.30 1.65", "Se 1.86 -1.40 -1.65", "Pt -0.02 4.23 -0.02", "Se 1.77 3.68 1.66", "Se -0.28 2.31 -1.64", "Se -1.84 5.29 -1.38", "Pt 3.65 -2.13 -0.02", "Se 3.66 -4.23 -1.38", "Pt 5.56 1.03 0.13", "Se 5.51 -1.03 -1.30", "Pt 3.67 4.30 0.13", "Se 3.58 2.07 -0.96", "Se 1.86 5.29 -1.30", "Se -3.63 -0.01 1.17", "Pt -3.70 -2.14 -0.13", "Se -1.83 -3.14 1.17"]}, "run_times": ["relaxation with r²SCAN+rVV10 in our DFT code (3 atoms): 9 s on 8 vCPUs (AMD EPYC).", "starting structures, relaxed by the learned potential PET-MAD-S 1.6 (47 atoms): 26 s on 4 vCPUs (AMD EPYC).", "r²SCAN+rVV10 relaxations in our DFT code, with searches for lower electronic states, 26 runs (47 to 48 atoms): 102 to 1,115 s each on 16 vCPUs (AMD EPYC, AMD EPYC 9755, Intel Xeon).", "a search for resting places and paths, by the learned potential PET-MAD-S 1.6 (48 atoms): 660 s on 8 vCPUs (Intel Xeon).", "r²SCAN+rVV10 climbing elastic band in our DFT code, with a search for lower electronic states at its top, 7 runs (48 atoms): 1,051 to 7,258 s each on 16 vCPUs (AMD EPYC, Intel Xeon).", "single points in our DFT code, with searches for lower electronic states, by r²SCAN+rVV10, rev-vdW-DF2, RPBE, 5 runs (1 to 48 atoms): 54 to 2,133 s each on 16 vCPUs (AMD EPYC, AMD EPYC 9755, Intel Xeon).", "HSE06+rVV10 single point in our DFT code, started from r²SCAN+rVV10's, with searches for lower electronic states, 3 runs (48 atoms): 47 to 52 s each on one H100.", "single points in our DFT code, with searches for lower electronic states, by r²SCAN+rVV10 (47 atoms): 1,059 s on 16 vCPUs (Intel Xeon).", "HSE06+rVV10 single point in our DFT code, started from r²SCAN+rVV10's, with searches for lower electronic states, 2 runs (1 to 47 atoms): 15 to 42 s each on one H200.", "r²SCAN+rVV10 relaxation of the solid metal in our DFT code (1 atoms): 28 s on 8 vCPUs (AMD EPYC)."]}